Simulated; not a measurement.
{"step": "Al–O + H₂O → Al–OH + H–O", "site": "one of the stack's own Al–O bonds", "place": "1.3 Å into the amorphous Al₂O₃ from interface 1, the Si face, (0001), of 4H-SiC under Al₂O₃", "stack": "Al₂O₃ on 4H-SiC(0001)", "series": ["the reactions of one bond (at Al175–O164, one of the stack's own Al–O bonds) in a stack of Al₂O₃ on 4H-SiC(0001), by the reagent"], "model": "The clean cell has 285 atoms and is 11.1 × 11.1 Å in the plane. It repeats 12 Å of 4H-SiC and 12 Å of amorphous Al₂O₃, with no vacuum. The cell is a periodic stack of 12 Å of 4H-SiC(0001), at its own r²SCAN lattice in the plane, and 12 Å of amorphous Al₂O₃, of about 3.1 g/cm³. The channel's two faces have 13 Si–O, 7 C–Al, 6 C–O, 2 C–H and 2 Si–H bonds. The film has just enough oxygen to close every shell. The learned potentials NEP89 and PET-MAD melted the film and cooled it over about 90 ps, with restraints that kept the faces' chosen bonds, the layers and a small dipole, and kept it from crystallising. It was chosen from several such quenches for a clean gap and a weak field in the channel, in r²SCAN. r²SCAN made and undid 12 defects in it, to let it settle, and relaxed its atoms and its period. A real interface has many local structures, and this is only one model. The disorder of so small a cell leaves a built-in field of about 0.9 V/nm in the film, in HSE06, which shifts its levels with depth.", "method": "Plane-wave PAW DFT in our DFT code, with waves that fade out about a cutoff of 510 eV and end at 561, the one k-point (¼, ¼, ¼) and 0.01 eV of Gaussian smearing. A model of springs sketched routes for this step, with its possible partners and the sides from which they meet. A learned potential followed those, and proposed 2 routes. The meta-GGA r²SCAN took a single point at each one's top, and relaxed the ends of the lowest 1, with all atoms free in a fixed lattice. It ran a climbing-image nudged elastic band of five inner images on 1 of them. The screened hybrid HSE06 then relaxed that route's ends and band again. The values in the double range-separated hybrid HISS are single points on HSE06's structures. The values in r²SCAN+rVV10 and the GGA RPBE are single points on r²SCAN's structures. The periodic images of each stage's fitted dipole are removed by this study's own model of layered dielectrics. Every functional's start, top and end were solved with a search for lower electronic states. This is one step at one site of one model, and another mechanism can be lower. The energies have no vibrations, tunnelling or temperature.", "known_errors": "Against 10 measured activation energies of H₂'s reaction with dangling bonds and of the H's loss, with zero-point terms, HSE06 was 0.35 eV off on average (16% of their size). That missed our marks, but beat predicting no change between like cases. The others' mean misses were: HISS 0.36 eV (17%), r²SCAN 0.39 eV (18%). At the Si and Ge of a channel, its barriers counted from H₂ in the gas were on average 0.33 eV too low (21%), and its energies to free an H atom 0.48 eV too high (18%). Some of the measured barriers count from H₂ dissolved in the oxide, which could move that first error by 0.1 eV (6%) either way. Those are all in Si, SiGe, SiC or SiO₂, and no other material's, passivant's or step's energy was checked. In 162 cases drawn at random, a wider search from another seed found a top over 0.1 eV lower in r²SCAN for 11, by up to 1.05 eV (65% of its barrier). In 124 cases, VASP's r²SCAN barrier on the same structures differed by 0.01 eV on average (0.9%).", "notes": ["In HSE06 and r²SCAN the program warned that an end may lie above its minimum, which would make the barrier from it too low.", "An H lies between its bonds at only one of HSE06's and r²SCAN's tops. So r²SCAN's zero-point terms may not suit the hybrids' barriers, and neither the hybrids' rates nor an isotope ratio is given."], "conventions": "The reaction energy is the end's less the start's. Each is this route's own local minimum, with the reactants or the products side by side, and their lowest form can lie well under it. Atoms keep their numbers in the clean stack, but for added ones and the site's own H, which follow those, and z runs across the layers. Each near atom is given in one periodic image, so a bond may cross the cell's edge. An IAO charge is an atom's charge in our DFT code's intrinsic atomic orbitals.", "bonds_in_HSE06": {"broken": ["O164–Al175", "Al175–O205", "O187–Al243", "O211–Al253", "Al281–O286", "O286–H288"], "formed": ["O164–H288", "Al175–O286", "O205–Al243", "O226–Al268"]}, "barrier_eV": {"HSE06": 1.26, "HISS": 1.32, "r²SCAN": 1.22, "r²SCAN+rVV10": 1.22, "RPBE": 1.17}, "reverse_barrier_eV": {"HSE06": 0.19, "HISS": 0.19, "r²SCAN": 0.21, "r²SCAN+rVV10": 0.22, "RPBE": 0.37}, "reaction_energy_eV": {"HSE06": 1.07, "HISS": 1.12, "r²SCAN": 1.0, "r²SCAN+rVV10": 1.0, "RPBE": 0.8}, "eV over the neutral site alone and H₂O in the gas": {"start": {"HSE06": -0.17, "HISS": -0.31, "r²SCAN": -0.4, "r²SCAN+rVV10": -0.65, "RPBE": 0.57}, "top": {"HSE06": 1.09, "HISS": 1.0, "r²SCAN": 0.82, "r²SCAN+rVV10": 0.58, "RPBE": 1.74}, "end": {"HSE06": 0.9, "HISS": 0.81, "r²SCAN": 0.61, "r²SCAN+rVV10": 0.35, "RPBE": 1.37}}, "agreement_of_the_functionals": {"spread_of_the_barrier": "0.15 eV, or 12% of HSE06's barrier", "all_give_the_reaction_energy_one_sign": true}, "paths": {"HSE06": {"distance_along_it_angstrom": [0.0, 1.37, 2.88, 4.41, 6.27, 8.05, 8.81], "uncorrected_energy_eV": [0.0, 0.37, 1.05, 1.06, 1.13, 1.27, 1.08], "lengths_angstrom": {"O164–Al175": [1.92, 1.99, 2.8, 2.9, 3.17, 3.11, 3.2], "O164–H288": [4.37, 4.17, 3.91, 3.31, 2.74, 1.28, 1.0], "Al175–O205": [1.9, 1.9, 1.93, 1.99, 2.95, 3.09, 3.2], "Al175–O286": [3.31, 2.77, 1.8, 1.76, 1.71, 1.7, 1.72], "O187–Al243": [1.81, 1.83, 1.84, 1.84, 2.48, 2.94, 2.99], "O205–Al243": [3.29, 3.14, 3.05, 3.05, 1.93, 1.83, 1.84], "O211–Al253": [2.01, 2.18, 2.24, 2.34, 2.5, 2.77, 2.83], "O226–Al268": [2.85, 2.88, 2.95, 2.91, 2.72, 2.37, 2.19], "Al281–O286": [2.11, 2.7, 3.09, 3.28, 3.63, 3.64, 3.82], "O286–H288": [0.99, 0.98, 1.81, 2.86, 3.26, 3.73, 4.04]}}, "r²SCAN": {"distance_along_it_angstrom": [0.0, 1.76, 2.83, 4.28, 5.98, 7.31, 8.65], "uncorrected_energy_eV": [0.0, 0.67, 1.15, 1.09, 1.22, 1.09, 1.01], "lengths_angstrom": {"O164–Al175": [1.92, 2.3, 2.79, 2.89, 3.19, 3.23, 3.21], "O164–H288": [4.35, 4.16, 3.91, 3.23, 2.74, 2.17, 1.0], "Al175–O205": [1.9, 1.91, 1.95, 2.01, 2.92, 3.05, 3.21], "Al175–O286": [3.3, 2.18, 1.79, 1.76, 1.72, 1.71, 1.73], "O187–Al243": [1.82, 1.84, 1.85, 1.84, 1.99, 2.91, 2.99], "O205–Al243": [3.29, 3.09, 3.03, 3.02, 2.42, 1.85, 1.84], "O211–Al253": [2.01, 2.26, 2.29, 2.39, 2.47, 2.79, 2.85], "O226–Al268": [2.8, 2.86, 2.87, 2.84, 2.65, 2.29, 2.14], "Al281–O286": [2.12, 3.08, 3.12, 3.29, 3.68, 3.69, 3.82], "O286–H288": [0.99, 0.99, 1.89, 2.91, 3.28, 3.5, 4.05]}}}, "hydrogen's_vibrations_in_r²SCAN": {"moving_atoms_with_all_others_held": ["H288"], "harmonic_modes_per_cm": {"start": [666, 1325, 3171], "top": [700, 1015, 3158], "end": [888, 1266, 2987]}, "note": "The top's unstable mode needs atoms that are held here, so it isn't among these, and the top's zero-point term keeps a mode too many.", "zero_point_energy_to_add_eV": {"barrier": {"H": -0.018, "D": -0.013}, "reverse_barrier": {"H": -0.017, "D": -0.012}, "reaction_energy": {"H": -0.001, "D": -0.001}}}, "rates": {"about": "Estimates as (kT/h) exp(−barrier/kT), with any zero-point term above, and with no entropy or tunnelling. They are for atoms that already lie as at that end, so the supply of a reactant isn't in them. A barrier under 0.15 eV has none, nor has a path with no top between its ends, or an end that is held or that lies over a dip. The isotope ratio is from the harmonic partition functions of the modes above. An error of 0.1 eV is a factor of 18 at 125 °C, and of 6 at 400 °C.", "forward at 125 °C": {"log10_per_second": {"r²SCAN": -2.3, "r²SCAN+rVV10": -2.3, "RPBE": -1.7}, "spread_in_decades": 0.6}, "forward at 400 °C": {"log10_per_second": {"r²SCAN": 4.1, "r²SCAN+rVV10": 4.1, "RPBE": 4.5}, "spread_in_decades": 0.4}, "reverse at 125 °C": {"log10_per_second": {"r²SCAN": 10.5, "r²SCAN+rVV10": 10.3, "RPBE": 8.5}, "spread_in_decades": 2.0}, "reverse at 400 °C": {"log10_per_second": {"r²SCAN": 11.7, "r²SCAN+rVV10": 11.6, "RPBE": 10.5}, "spread_in_decades": 1.2}}, "electrons_in_HSE06": {"gap of 4H-SiC, eV": 3.13, "start": {"iao_charges": {"O286": -0.66, "H287": 0.41, "H288": 0.4, "O164": -0.86, "Al175": 1.31}}, "top": {"iao_charges": {"O286": -0.86, "H287": 0.37, "H288": 0.37, "O164": -0.83, "Al175": 1.34}}, "end": {"iao_charges": {"O286": -0.85, "H287": 0.37, "H288": 0.38, "O164": -0.73, "Al175": 1.32}}}, "ends_in_HSE06": {"start": [{"atom": "O286", "bonds_angstrom": {"H287": 0.96, "H288": 0.986, "Al281": 2.105}, "bond_angles_degrees": [106.6, 116.0, 135.4]}, {"atom": "H287", "bonds_angstrom": {"O286": 0.96}}, {"atom": "H288", "bonds_angstrom": {"O286": 0.986}}, {"atom": "O164", "bonds_angstrom": {"Si149": 1.667, "Al217": 1.915, "Al175": 1.924}, "bond_angles_degrees": [95.9, 121.4, 129.0]}, {"atom": "Al175", "bonds_angstrom": {"O162": 1.797, "O215": 1.869, "O161": 1.894, "O205": 1.899, "O164": 1.924}}], "end": [{"atom": "O286", "bonds_angstrom": {"H287": 0.959, "Al175": 1.719}, "bond_angles_degrees": [123.5]}, {"atom": "H287", "bonds_angstrom": {"O286": 0.959}}, {"atom": "H288", "bonds_angstrom": {"O164": 0.998}}, {"atom": "O164", "bonds_angstrom": {"H288": 0.998, "Si149": 1.738, "Al217": 1.95}, "bond_angles_degrees": [96.1, 102.5, 135.5]}, {"atom": "Al175", "bonds_angstrom": {"O286": 1.719, "O162": 1.78, "O161": 1.793, "O215": 1.806}, "bond_angles_degrees": [92.4, 98.8, 108.2, 118.5, 119.8, 120.2]}]}, "near_atoms_in_HSE06_angstrom": {"start": {"H288": [-2.77, 0.24, 1.22], "O162": [-1.47, 0.05, -0.02], "O164": [1.39, -0.34, -0.02], "Al175": [-0.22, -0.83, 0.92], "Si147": [-1.47, 0.2, -1.64], "Si149": [1.52, -0.51, -1.67], "Al217": [1.79, 1.19, 1.07], "O205": [0.32, 0.64, 1.99], "C135": [0.23, 0.71, -2.3], "O165": [0.72, 2.49, -0.08], "O161": [-0.37, -2.49, 0.02], "O215": [-0.75, -1.45, 2.61], "C134": [1.12, -2.23, -2.31], "Al265": [-0.23, 0.13, 3.6], "Al243": [-1.63, 3.0, 3.19], "O286": [-3.14, 0.15, 2.13], "O223": [3.17, 0.48, 2.16], "C124": [3.24, -0.07, -2.28], "O155": [3.63, 1.42, -0.02], "H287": [-3.0, -0.76, 2.39], "H158": [-3.6, -2.03, -0.2], "O211": [-3.28, 2.55, 2.53], "Al269": [-0.37, -3.12, 3.1], "O159": [-4.48, 1.1, -0.06], "Al197": [-4.12, 2.66, 0.81], "O196": [-3.9, -0.36, 4.39], "Al281": [-4.46, 1.27, 3.33], "O199": [5.54, -1.21, 2.15], "Al274": [5.27, -2.85, 1.34], "O257": [-4.41, -3.8, 2.11], "Al179": [-3.91, -3.92, 3.8], "O187": [-2.35, 4.24, 4.3], "O226": [4.34, 4.46, 2.3], "Al253": [-3.99, 4.12, 3.55], "Al185": [5.54, -1.14, 3.93], "Al268": [-4.25, -5.24, 0.92]}, "top, those over 0.1 Å from the start": {"H288": [0.0, 0.0, 0.0], "O162": [-1.16, -0.02, -0.06], "O164": [1.27, -0.15, -0.03], "Al175": [-1.33, -1.44, 1.09], "Al217": [1.67, 1.22, 1.16], "O205": [0.05, 1.11, 2.16], "O161": [-0.67, -2.68, 0.0], "O215": [-0.46, -1.46, 2.65], "Al243": [-1.29, 2.27, 2.61], "O286": [-2.86, -1.55, 1.82], "H287": [-3.69, -1.18, 1.53], "O211": [-3.08, 1.95, 2.34], "Al269": [-0.29, -3.18, 3.22], "O159": [-4.51, 0.96, -0.05], "Al197": [-4.07, 2.51, 0.84], "O196": [-3.83, -0.23, 4.26], "O257": [-4.43, -3.96, 2.14], "Al179": [-3.81, -3.84, 3.79], "O187": [-2.27, 4.32, 4.48], "O226": [4.42, 4.59, 2.13], "Al253": [-3.8, 4.23, 3.74], "Al268": [-4.41, -5.49, 1.03]}, "end, those over 0.1 Å from the start": {"H288": [0.34, -0.15, 0.11], "O162": [-1.35, -0.07, -0.02], "O164": [1.33, -0.2, -0.01], "Al175": [-1.4, -1.46, 1.08], "Al217": [1.77, 1.3, 1.16], "O205": [0.12, 1.14, 2.14], "O161": [-0.65, -2.69, 0.0], "O215": [-0.46, -1.42, 2.63], "Al243": [-1.27, 2.26, 2.57], "O286": [-2.87, -1.81, 1.9], "H287": [-3.7, -1.36, 1.72], "O211": [-3.06, 1.92, 2.32], "Al269": [-0.3, -3.15, 3.21], "O159": [-4.61, 0.94, -0.03], "Al197": [-4.08, 2.5, 0.84], "O196": [-3.81, -0.23, 4.25], "Al281": [-4.41, 1.35, 3.4], "O199": [5.62, -1.17, 2.1], "O257": [-4.48, -4.0, 2.15], "Al179": [-3.79, -3.8, 3.76], "O187": [-2.24, 4.34, 4.48], "O226": [4.46, 4.66, 2.1], "Al253": [-3.77, 4.26, 3.75], "Al185": [5.62, -1.06, 3.87], "Al268": [-4.49, -5.53, 1.07]}}, "run_times": ["r²SCAN relaxation in our DFT code (285 atoms): 49 s on 16 vCPUs (AMD EPYC).", "r²SCAN single point with a search for lower states in our DFT code, 4 runs (285 to 288 atoms): 80 to 282 s each on 16 vCPUs (AMD EPYC, Intel Xeon).", "sketches of the reaction's routes from a model of springs: 5 s on 2 vCPUs (Intel Xeon).", "searches for saddles and their ends with a learned potential, and not DFT (288 atoms): 80 s on one shared H100.", "r²SCAN single point in our DFT code, 2 runs (288 atoms): 49 to 60 s each on 16 vCPUs (Intel Xeon).", "r²SCAN relaxation of a reaction's end in our DFT code, 2 runs (288 atoms): 182 to 196 s each on 16 vCPUs (Intel Xeon).", "r²SCAN elastic band in our DFT code (288 atoms): 1,049 s on 16 vCPUs (AMD EPYC).", "HSE06 relaxation in our DFT code (285 atoms): 221 s on 16 vCPUs (AMD EPYC).", "HSE06 single point with a search for lower states in our DFT code (285 atoms): 33 s on one H200.", "HSE06 relaxation of a reaction's end in our DFT code, 2 runs (288 atoms): 231 to 291 s each on 16 vCPUs (AMD EPYC).", "HSE06 elastic band in our DFT code (288 atoms): 2,451 s on 32 vCPUs (AMD EPYC).", "HSE06 single point with a search for lower states in our DFT code, 3 runs (288 atoms): 453 to 896 s each on 32 vCPUs (AMD EPYC, Intel Xeon).", "HISS single point with a search for lower states in our DFT code, 3 runs (288 atoms): 438 to 976 s each on 32 vCPUs (AMD EPYC, Intel Xeon).", "HISS single point with a search for lower states in our DFT code (285 atoms): 75 s on one H200.", "RPBE single point with a search for lower states in our DFT code, 4 runs (285 to 288 atoms): 59 to 182 s each on 16 vCPUs (AMD EPYC, Intel Xeon).", "r²SCAN+rVV10 single point with a search for lower states in our DFT code, 4 runs (285 to 288 atoms): 79 to 210 s each on 16 vCPUs (AMD EPYC, Intel Xeon).", "r²SCAN displacements of hydrogen in our DFT code, 3 runs (288 atoms): 140 to 321 s each on 16 vCPUs (AMD EPYC, Intel Xeon)."]}